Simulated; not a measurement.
{"formula": "Rb2SrUSe4", "space_group": "P2/m", "property": "magnetic ordering temperature, exchange couplings and magnons", "method": {"name": "r²SCAN+rVV10 fit to collinear orders' energies, with a classical Monte Carlo", "program": "The DFT code and UppASD 6.0.2", "known_error": "Our tests had too few crystals with such spins to give its error."}, "notes": ["These values belong to the calculated collinear order, which may well not be the real one, and another order would have others.", "The couplings are from the energies of collinear orders, with the relaxed crystal held. 16 runs were made, in cells of up to 32 atoms. The k-meshes have 18 to 48 points.", "The Curie–Weiss temperature is much rougher than an ordering temperature, and can have the wrong sign where couplings compete.", "With the same couplings, quantum spins S would have mean-field and Curie–Weiss temperatures (S + 1)/S times as large as these classical ones.", "The remaining notes are on the crystal's structure and ground state.", "A partly filled 5f shell has several states in r²SCAN, and a calculation can end in one that is up to 0.1 eV per atom above the lowest, with another gap and another ranking of the magnetic orders.", "The ground state's moments on uranium are the spins alone, without the orbital moments that spin–orbit coupling brings. The real moments on uranium, and their order, may be quite different, or they may vanish.", "r²SCAN puts the filled 5f levels of uranium too high and the empty ones too low, so the real gap may be much wider than r²SCAN's.", "r²SCAN+rVV10 can choose the wrong magnetic order, or give one to a crystal that really has none."], "caution": "Some of these results are doubtful; see the notes after them.", "structure": {"cell": {"a": 7.584, "b": 4.382, "c": 8.243, "beta": 107.61}, "sites": [["Rb", "1a", 0, 0, 0], ["Rb", "1e", 0.5, 0.5, 0], ["Sr", "1f", 0, 0.5, 0.5], ["U", "1g", 0.5, 0, 0.5], ["Se", "2m", 0.2611, 0, 0.7023], ["Se", "2n", 0.2851, 0.5, 0.3007]], "relaxed_in": "r²SCAN+rVV10", "starting_structure": "a calculated one from the Alexandria database"}, "values": {"curie_temperature_K": null}, "ground_state": {"method": "r²SCAN+rVV10", "program": "dft", "energy_above_hull_meV_per_atom": 0, "magnetic_order": "ferromagnetic", "kind_of_order_is_decided_in_this_method": false}, "notes_on_the_results": {"notes": ["Because of the f moments of U, none of the figures below is given as a value.", "They are fitted to E = −Σ J e·e over pairs of unit vectors, so a positive J favours parallel spins. There are 5 couplings, out to 8.8 Å, which take in those of longer bonds. Of the couplings, 1 is too small to tell from none, and taken as none. The fit misses the energies by 0.08 meV per spin, where those energies span 10 meV per spin. The spins are U 2.0 μB, by the orders' net moments. Spin–orbit coupling is left out, and the functional describes the f moments of U badly, so what follows may be far from the truth.", "The chief couplings in meV, each with the first atom's number of such neighbours: U–U +4.78 (2 at 4.38 Å), +0.22 (2 at 7.58 Å), +0.17 (2 at 8.76 Å), −0.06 (4 at 8.76 Å).", "All of one atom's couplings add up to: U +10.1 meV.", "In the model this order is stable against every small turn, so no spiral, canting or other order lies lower.", "In a classical Monte Carlo (UppASD) it orders at 5.4 K, against 39 K in mean field. In one direction its order has next to no stiffness, since its layers or chains are hardly coupled or since couplings cancel, and a lone layer or chain of such spins never quite orders. So the Monte Carlo's figure is only an estimate: the temperature at which the order spreads across the finite sample that was simulated, or across one of its layers. Whether and where the real crystal orders would depend on its anisotropy and on quantum fluctuations, which are left out. The Curie–Weiss temperature is +39 K for these classical spins.", "Magnons, by UppASD's linear spin-wave theory without anisotropy: their band is 20 meV wide, and some spins twist almost freely, at least in one direction, so no stiffness is given for the long waves.", "The remaining notes are on the crystal's structure and ground state.", "The magnetic order is undecided, since the lowest states are too close to rank with confidence."]}, "run_times": {"this_property": ["r²SCAN+rVV10 single point, 16 runs (spin-polarised): from 10 s (16 atoms, 40 k-points) to 62 s (32 atoms, 3×3×3 k-mesh) on 16 vCPUs, summing to 7.2 min.", "UppASD, classical Heisenberg Monte Carlo temperature scan with the model's ground state and spin waves (1 spin and 5 couplings per cell, supercells of some thousands of spins): 16 s on 16 vCPUs (AMD EPYC).", "Together these used 2.0 vCPU-hours."]}}